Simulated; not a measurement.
{"material": "amorphous Ti₀.₈Al₀.₂O₁.₉ on InGaAs₂", "family": "amorphous insulators on silicon, germanium and other cubic channels", "design": {"channel": "InGaAs2", "host": "Ti", "guest": "Al", "share": 0.2, "nitrogen": 0}, "what": "one periodic stack of amorphous Ti₀.₈Al₀.₂O₁.₉ and InGaAs₂(001), with two interfaces", "formula": "Al10Ga24In24Ti40As40O107", "method": "A stack is periodic, with two abrupt interfaces on InGaAs₂(001), and has no native oxide, interlayer, hydrogen or fixed charge. Both of the channel's faces end in Ga and In. The insulator has just enough extra anions to take the electrons of the faces' cut bonds. The channel is an unstrained, ordered cell of eight atoms, and not a random alloy. The insulator was melted and quenched between the faces by the learned potential PET-MAD, with every mass set to 25 u, under restraints that keep the channel whole, its back bonds free of anions, the anions apart and the film unpolarised. Then r²SCAN relaxed it for up to about eight steps at one k-point, with the channel's inner planes held, and lined up the two sides by the potentials at their atoms. The insulator's edges are medians over 6 cells of the glass alone, which PET-MAD quenched and r²SCAN relaxed. They are from PBE0 with 1/ε∞ of exact exchange, in one snapshot of PET-MAD's zero-point and 300 K vibrations. The channel's edges are HSE06's at r²SCAN's lattice, with the valence edge raised as spin–orbit coupling raises r²SCAN's. The code is our DFT code, but for the channel's lattice and spin–orbit shift and the glass's ε∞, which are VASP's.", "check_against_measurements": {"summary": "This method failed its check, against internal photoemission from one group on 12 channels and photoemission from seven groups on silicon. Between channels, a change in the insulator's conduction edge over the channel's valence edge was 0.68 eV off (root mean square), where 0.5 was allowed and predicting no change gives 0.70. A change of insulator was 0.69 eV off for electrons, against 0.64, and 0.87 for holes, against 0.92. Without silica, both were about twice as far off as predicting no change. Against internal photoemission, the conduction edges of insulators other than silica lay 0.5 eV too low on silicon, on average, and 0.5 eV too high on germanium. Barriers for holes were 0.7 eV too high on average, and Al₂O₃'s and HfO₂'s on silicon 0.9 to 2.3 eV too high. Nine of the alloy channels weren't compared, SiGe among them. The channel's gap, which the barrier for electrons subtracts, is unchecked, as are the density, the permittivity and the bonds.", "properties": {}}, "caveats": ["The potential feels no long-range field, and it sets where the ions near the interface end up, and so the interface's dipole. Melting eight pairs again in r²SCAN moved their mean barriers by up to 0.7 eV, and the standard errors leave that out.", "A stack has a gap if r²SCAN gives it over 0.3 eV at its one k-point. The others are averaged in, and the mean is unsound if they are the majority.", "By our own rule, a cell is partly crystallised if its cations' strongest Bragg peak is over half a perfect crystal's. Glassy ones have 0.15 to 0.4 of it, and some lie between.", "The hybrid's gaps of these glasses can miss those of real films by about 2 eV either way. Silica's is 9.9 eV against a measured 8.9 (Afanas'ev and Stesmans, 2000)."], "this_stack": {"electron_barrier_ev": 2.013, "hole_barrier_ev": 2.186, "r2scan_gap_at_one_k_point_ev": 1.331}, "mean_of_all_stacks": {"electron_barrier_ev": 1.65, "hole_barrier_ev": 2.548, "percent_with_a_gap": 100.0}, "partly_crystallised": false, "strongest_bragg_peak_of_the_cations": 0.167, "mean_atom_of_the_channel_faces": {"bonds_to_insulator_anions": 2.062, "bonds_to_insulator_cations": 0.312, "bonds_along_the_face": 0.0, "share_with_under_four_bonds": 0.125}, "largest_force_left_ev_angstrom": 0.089, "quench_ps": 13.8, "structure_from_learned_potential": {"lattice_angstrom": [[11.782, 0.0, 0.0], [0.0, 11.782, 0.0], [0.0, 0.0, 32.74]], "sites_fractional": [["Ga", 0.025, 0.0152, 0.4441], ["In", 0.2556, 0.2467, 0.4487], ["Ga", 0.0181, 0.4891, 0.4389], ["In", 0.228, 0.7307, 0.4642], ["Ga", 0.4735, 0.945, 0.4574], ["In", 0.8041, 0.2911, 0.4523], ["Ga", 0.4494, 0.4775, 0.4364], ["In", 0.755, 0.755, 0.4488], ["As", 0.1201, 0.3563, 0.3964], ["As", 0.3931, 0.1087, 0.4119], ["As", 0.1248, 0.8658, 0.4063], ["As", 0.3692, 0.6393, 0.4033], ["As", 0.6189, 0.3724, 0.4112], ["As", 0.8871, 0.1323, 0.4029], ["As", 0.6068, 0.8647, 0.4052], ["As", 0.8884, 0.627, 0.4039], ["Ga", 0.9964, 0.245, 0.3553], ["In", 0.2519, 0.9995, 0.3616], ["Ga", 0.0033, 0.7555, 0.3595], ["In", 0.2486, 0.5002, 0.3585], ["Ga", 0.5027, 0.2419, 0.3632], ["In", 0.7468, 1.0, 0.3612], ["Ga", 0.4965, 0.7439, 0.3581], ["In", 0.7464, 0.5002, 0.3608], ["As", 0.1151, 0.125, 0.3149], ["As", 0.385, 0.375, 0.3149], ["As", 0.1151, 0.625, 0.3149], ["As", 0.385, 0.875, 0.3149], ["As", 0.6151, 0.125, 0.3149], ["As", 0.885, 0.375, 0.3149], ["As", 0.6151, 0.625, 0.3149], ["As", 0.885, 0.875, 0.3149], ["Ga", 0.0, 0.0, 0.2699], ["In", 0.25, 0.25, 0.2699], ["Ga", 0.0, 0.5, 0.2699], ["In", 0.25, 0.75, 0.2699], ["Ga", 0.5, 0.0, 0.2699], ["In", 0.75, 0.25, 0.2699], ["Ga", 0.5, 0.5, 0.2699], ["In", 0.75, 0.75, 0.2699], ["As", 0.1151, 0.375, 0.2249], ["As", 0.385, 0.125, 0.2249], ["As", 0.1151, 0.875, 0.2249], ["As", 0.385, 0.625, 0.2249], ["As", 0.6151, 0.375, 0.2249], ["As", 0.885, 0.125, 0.2249], ["As", 0.6151, 0.875, 0.2249], ["As", 0.885, 0.625, 0.2249], ["Ga", 0.0, 0.25, 0.1799], ["In", 0.25, 0.0, 0.1799], ["Ga", 0.0, 0.75, 0.1799], ["In", 0.25, 0.5, 0.1799], ["Ga", 0.5, 0.25, 0.1799], ["In", 0.75, 0.0, 0.1799], ["Ga", 0.5, 0.75, 0.1799], ["In", 0.75, 0.5, 0.1799], ["As", 0.1151, 0.125, 0.1349], ["As", 0.385, 0.375, 0.1349], ["As", 0.1151, 0.625, 0.1349], ["As", 0.385, 0.875, 0.1349], ["As", 0.6151, 0.125, 0.1349], ["As", 0.885, 0.375, 0.1349], ["As", 0.6151, 0.625, 0.1349], ["As", 0.885, 0.875, 0.1349], ["Ga", 0.0006, 0.001, 0.0865], ["In", 0.2417, 0.2574, 0.0879], ["Ga", 0.9974, 0.5031, 0.091], ["In", 0.2503, 0.7509, 0.0883], ["Ga", 0.4955, 0.0048, 0.0917], ["In", 0.7583, 0.2412, 0.0878], ["Ga", 0.4951, 0.5032, 0.0921], ["In", 0.7553, 0.7482, 0.0908], ["As", 0.0985, 0.3811, 0.0441], ["As", 0.3768, 0.1231, 0.0433], ["As", 0.12, 0.8785, 0.0403], ["As", 0.3783, 0.6145, 0.0447], ["As", 0.6192, 0.3845, 0.0519], ["As", 0.8837, 0.1124, 0.037], ["As", 0.6202, 0.8823, 0.0515], ["As", 0.8986, 0.6393, 0.0432], ["Ga", 0.9712, 0.2715, 0.9958], ["In", 0.2705, 0.9784, 0.9929], ["Ga", 0.0275, 0.7451, 0.9913], ["In", 0.2156, 0.5195, 0.9975], ["Ga", 0.5181, 0.2398, 0.011], ["In", 0.7108, 0.0081, 0.9942], ["Ga", 0.504, 0.7524, 0.0127], ["In", 0.7667, 0.5027, 0.0069], ["O", 0.5285, 0.7836, 0.6696], ["Ti", 0.1297, 0.3808, 0.6785], ["Ti", 0.1675, 0.4322, 0.5912], ["O", 0.9874, 0.1131, 0.6376], ["O", 0.2076, 0.8368, 0.7783], ["O", 0.0945, 0.23, 0.7023], ["O", 0.2959, 0.7592, 0.5669], ["Ti", 0.9113, 0.8108, 0.8999], ["O", 0.1448, 0.3368, 0.4922], ["Ti", 0.8964, 0.5089, 0.6288], ["O", 0.6873, 0.1097, 0.6378], ["O", 0.5102, 0.3107, 0.9599], ["O", 0.0914, 0.8186, 0.6414], ["Al", 0.679, 0.7461, 0.8532], ["Ti", 0.6175, 0.2764, 0.8584], ["O", 0.3142, 0.1661, 0.7549], ["Al", 0.0749, 0.1443, 0.5983], ["O", 0.6532, 0.1764, 0.9887], ["O", 0.439, 0.5405, 0.9443], ["Ti", 0.4119, 0.1751, 0.7965], ["O", 0.456, 0.1481, 0.5999], ["O", 0.3066, 0.3675, 0.8854], ["Ti", 0.0869, 0.1398, 0.8325], ["Al", 0.3909, 0.827, 0.5366], ["O", 0.7589, 0.8277, 0.8883], ["Ti", 0.4, 0.4437, 0.8438], ["O", 0.7988, 0.4792, 0.6684], ["Ti", 0.1889, 0.2824, 0.9196], ["Ti", 0.9514, 0.8016, 0.624], ["O", 0.1266, 0.6451, 0.9708], ["Ti", 0.0578, 0.6654, 0.8507], ["O", 0.2867, 0.7088, 0.6631], ["O", 0.6217, 0.1233, 0.8567], ["O", 0.9422, 0.1466, 0.8411], ["O", 0.6223, 0.944, 0.9426], ["O", 0.9263, 0.9534, 0.4856], ["O", 0.1056, 0.2797, 0.5739], ["Ti", 0.0726, 0.8853, 0.7486], ["O", 0.4138, 0.6469, 0.7331], ["O", 0.0876, 0.7415, 0.719], ["O", 0.5205, 0.2991, 0.8092], ["Al", 0.009, 0.107, 0.6895], ["O", 0.685, 0.4533, 0.753], ["Al", 0.4924, 0.4093, 0.6846], ["O", 0.231, 0.379, 0.7272], ["O", 0.1808, 0.5817, 0.6153], ["O", 0.4315, 0.7667, 0.905], ["O", 0.3439, 0.1559, 0.843], ["O", 0.6697, 0.9406, 0.7211], ["O", 0.848, 0.9019, 0.6457], ["O", 0.9159, 0.653, 0.5065], ["O", 0.0823, 0.9922, 0.7982], ["Ti", 0.4485, 0.8946, 0.9329], ["Ti", 0.1294, 0.6812, 0.6675], ["Ti", 0.3373, 0.0972, 0.5684], ["O", 0.0846, 0.5024, 0.5428], ["O", 0.0069, 0.6823, 0.7968], ["O", 0.1077, 0.5203, 0.8528], ["O", 0.8176, 0.1869, 0.5016], ["Ti", 0.8811, 0.0679, 0.5233], ["O", 0.9092, 0.4251, 0.4767], ["O", 0.2987, 0.9522, 0.9309], ["Ti", 0.3397, 0.4869, 0.7481], ["O", 0.1156, 0.2766, 0.8654], ["Ti", 0.9398, 0.5124, 0.5267], ["O", 0.9418, 0.6642, 0.8884], ["O", 0.2004, 0.745, 0.8573], ["O", 0.3593, 0.5703, 0.8652], ["Ti", 0.4371, 0.6371, 0.6771], ["O", 0.675, 0.4806, 0.9522], ["O", 0.6197, 0.6359, 0.8811], ["O", 0.5916, 0.8712, 0.8428], ["O", 0.9502, 0.8279, 0.5697], ["O", 0.7613, 0.7102, 0.8112], ["Ti", 0.1338, 0.2096, 0.5212], ["O", 0.3739, 0.8434, 0.4815], ["O", 0.8326, 0.343, 0.9825], ["Ti", 0.5354, 0.1454, 0.6459], ["O", 0.0157, 0.414, 0.6366], ["Al", 0.3011, 0.6709, 0.6072], ["O", 0.7881, 0.0383, 0.8858], ["O", 0.8619, 0.4906, 0.5732], ["O", 0.0107, 0.1062, 0.549], ["O", 0.0991, 0.8006, 0.5011], ["O", 0.4602, 0.5085, 0.7935], ["O", 0.4645, 0.3719, 0.7351], ["O", 0.4372, 0.8622, 0.7534], ["Ti", 0.7216, 0.5464, 0.7118], ["O", 0.0552, 0.4488, 0.7796], ["O", 0.5182, 0.396, 0.8816], ["O", 0.7751, 0.0059, 0.5579], ["O", 0.2078, 0.0796, 0.5958], ["O", 0.7722, 0.0452, 0.7932], ["O", 0.9446, 0.8251, 0.9536], ["O", 0.9044, 0.8633, 0.7527], ["Ti", 0.6491, 0.8916, 0.5367], ["Ti", 0.1607, 0.9036, 0.8369], ["Ti", 0.7541, 0.9908, 0.6156], ["O", 0.2843, 0.3952, 0.8035], ["Ti", 0.6873, 0.3133, 0.9565], ["O", 0.6365, 0.9012, 0.6008], ["O", 0.8792, 0.0915, 0.7159], ["O", 0.7567, 0.8104, 0.5079], ["Ti", 0.8037, 0.9893, 0.7435], ["O", 0.959, 0.6506, 0.6405], ["O", 0.4064, 0.7426, 0.816], ["Ti", 0.2375, 0.4886, 0.5051], ["O", 0.2334, 0.6006, 0.7671], ["O", 0.2845, 0.1782, 0.5216], ["Ti", 0.4068, 0.3978, 0.9298], ["O", 0.3678, 0.4949, 0.683], ["O", 0.497, 0.0462, 0.7915], ["O", 0.2693, 0.3851, 0.9594], ["O", 0.5823, 0.9705, 0.4975], ["O", 0.1336, 0.5635, 0.4639], ["Al", 0.3462, 0.7157, 0.8653], ["O", 0.7266, 0.6944, 0.7289], ["O", 0.3312, 0.9308, 0.8427], ["O", 0.1038, 0.5366, 0.6966], ["O", 0.0648, 0.2583, 0.9525], ["O", 0.1131, 0.2389, 0.7899], ["O", 0.2845, 0.4372, 0.5576], ["Ti", 0.4613, 0.9098, 0.8116], ["O", 0.5775, 0.5369, 0.684], ["Ti", 0.1378, 0.39, 0.8232], ["O", 0.7101, 0.2715, 0.908], ["O", 0.0863, 0.9896, 0.7119], ["O", 0.5364, 0.7829, 0.5492], ["O", 0.02, 0.8501, 0.8608], ["O", 0.899, 0.5803, 0.7397], ["Ti", 0.6473, 0.9783, 0.8877], ["O", 0.2248, 0.3566, 0.6391], ["Ti", 0.5756, 0.7438, 0.6097], ["O", 0.4181, 0.867, 0.9889], ["Ti", 0.0529, 0.5781, 0.7516], ["Al", 0.1922, 0.2412, 0.7446], ["O", 0.1647, 0.036, 0.8682], ["O", 0.5339, 0.2897, 0.6601], ["O", 0.744, 0.2831, 0.8294], ["Al", 0.3207, 0.0558, 0.8857], ["O", 0.3166, 0.6133, 0.5012], ["O", 0.6967, 0.6751, 0.6105], ["Ti", 0.5271, 0.9041, 0.7072], ["Ti", 0.9593, 0.8028, 0.5158], ["Al", 0.5585, 0.4088, 0.7739], ["O", 0.4744, 0.0127, 0.8955], ["O", 0.6, 0.7015, 0.9721], ["Ti", 0.7901, 0.1302, 0.8384], ["O", 0.2775, 0.1652, 0.9234], ["O", 0.3909, 0.9699, 0.5503], ["O", 0.4832, 0.03, 0.6807], ["O", 0.3453, 0.403, 0.4667], ["Ti", 0.5803, 0.5989, 0.9322], ["Ti", 0.3262, 0.7339, 0.7694], ["O", 0.1077, 0.1227, 0.4711], ["O", 0.4483, 0.6375, 0.6169], ["Ti", 0.8425, 0.7123, 0.7663]]}, "structure_after_r2scan": {"lattice_angstrom": [[11.782, 0.0, 0.0], [0.0, 11.782, 0.0], [0.0, 0.0, 32.74]], "sites_fractional": [["Ga", 0.0269, 0.0166, 0.4443], ["In", 0.2491, 0.2473, 0.4468], ["Ga", 0.0166, 0.4939, 0.4404], ["In", 0.2336, 0.7298, 0.4647], ["Ga", 0.4735, 0.9467, 0.4579], ["In", 0.8089, 0.2907, 0.4532], ["Ga", 0.451, 0.477, 0.4375], ["In", 0.7529, 0.7545, 0.4491], ["As", 0.1155, 0.3606, 0.3967], ["As", 0.3931, 0.1108, 0.4122], ["As", 0.1257, 0.8654, 0.4072], ["As", 0.3718, 0.6391, 0.404], ["As", 0.6201, 0.3695, 0.4123], ["As", 0.8883, 0.1321, 0.4032], ["As", 0.605, 0.8645, 0.4055], ["As", 0.8887, 0.6301, 0.4043], ["Ga", 0.9963, 0.2453, 0.3553], ["In", 0.2523, 0.9997, 0.3621], ["Ga", 0.0048, 0.757, 0.3595], ["In", 0.2494, 0.501, 0.3589], ["Ga", 0.5021, 0.2421, 0.3632], ["In", 0.7466, 0.9995, 0.3619], ["Ga", 0.4965, 0.7438, 0.3579], ["In", 0.7459, 0.4995, 0.3618], ["As", 0.1151, 0.125, 0.3149], ["As", 0.385, 0.375, 0.3149], ["As", 0.1151, 0.625, 0.3149], ["As", 0.385, 0.875, 0.3149], ["As", 0.6151, 0.125, 0.3149], ["As", 0.885, 0.375, 0.3149], ["As", 0.6151, 0.625, 0.3149], ["As", 0.885, 0.875, 0.3149], ["Ga", 0.0, 0.0, 0.2699], ["In", 0.25, 0.25, 0.2699], ["Ga", 0.0, 0.5, 0.2699], ["In", 0.25, 0.75, 0.2699], ["Ga", 0.5, 0.0, 0.2699], ["In", 0.75, 0.25, 0.2699], ["Ga", 0.5, 0.5, 0.2699], ["In", 0.75, 0.75, 0.2699], ["As", 0.1151, 0.375, 0.2249], ["As", 0.385, 0.125, 0.2249], ["As", 0.1151, 0.875, 0.2249], ["As", 0.385, 0.625, 0.2249], ["As", 0.6151, 0.375, 0.2249], ["As", 0.885, 0.125, 0.2249], ["As", 0.6151, 0.875, 0.2249], ["As", 0.885, 0.625, 0.2249], ["Ga", 0.0, 0.25, 0.1799], ["In", 0.25, 0.0, 0.1799], ["Ga", 0.0, 0.75, 0.1799], ["In", 0.25, 0.5, 0.1799], ["Ga", 0.5, 0.25, 0.1799], ["In", 0.75, 0.0, 0.1799], ["Ga", 0.5, 0.75, 0.1799], ["In", 0.75, 0.5, 0.1799], ["As", 0.1151, 0.125, 0.1349], ["As", 0.385, 0.375, 0.1349], ["As", 0.1151, 0.625, 0.1349], ["As", 0.385, 0.875, 0.1349], ["As", 0.6151, 0.125, 0.1349], ["As", 0.885, 0.375, 0.1349], ["As", 0.6151, 0.625, 0.1349], ["As", 0.885, 0.875, 0.1349], ["Ga", 0.0004, 0.0008, 0.0868], ["In", 0.2432, 0.2559, 0.0879], ["Ga", 0.9979, 0.5031, 0.0905], ["In", 0.2502, 0.7507, 0.0883], ["Ga", 0.4958, 0.0042, 0.0914], ["In", 0.7589, 0.2403, 0.0882], ["Ga", 0.4952, 0.5031, 0.0924], ["In", 0.7557, 0.748, 0.0907], ["As", 0.1007, 0.3805, 0.0443], ["As", 0.3771, 0.1215, 0.043], ["As", 0.1195, 0.8789, 0.0407], ["As", 0.3794, 0.6144, 0.0448], ["As", 0.618, 0.3825, 0.0525], ["As", 0.8846, 0.1127, 0.0373], ["As", 0.6213, 0.883, 0.0515], ["As", 0.899, 0.639, 0.0431], ["Ga", 0.9723, 0.2729, 0.9963], ["In", 0.2683, 0.9792, 0.9924], ["Ga", 0.0282, 0.7443, 0.9919], ["In", 0.2182, 0.5202, 0.998], ["Ga", 0.5187, 0.2387, 0.011], ["In", 0.7125, 0.0082, 0.9943], ["Ga", 0.5034, 0.7546, 0.0131], ["In", 0.7643, 0.501, 0.0087], ["O", 0.529, 0.7864, 0.6707], ["Ti", 0.1286, 0.3815, 0.6791], ["Ti", 0.1701, 0.4323, 0.5911], ["O", 0.9877, 0.1158, 0.6388], ["O", 0.2059, 0.8378, 0.7793], ["O", 0.095, 0.2309, 0.7036], ["O", 0.2989, 0.7552, 0.5671], ["Ti", 0.9127, 0.8104, 0.9005], ["O", 0.1487, 0.3353, 0.4932], ["Ti", 0.896, 0.508, 0.6295], ["O", 0.6914, 0.1103, 0.639], ["O", 0.5102, 0.3111, 0.9603], ["O", 0.092, 0.8181, 0.6415], ["Al", 0.6804, 0.7489, 0.8544], ["Ti", 0.6184, 0.2783, 0.8591], ["O", 0.3148, 0.1685, 0.7559], ["Al", 0.0777, 0.1448, 0.5999], ["O", 0.6533, 0.1757, 0.9887], ["O", 0.4398, 0.5409, 0.9458], ["Ti", 0.4139, 0.1757, 0.7972], ["O", 0.4601, 0.1531, 0.6011], ["O", 0.3071, 0.3664, 0.8859], ["Ti", 0.086, 0.1402, 0.8328], ["Al", 0.3929, 0.8279, 0.5379], ["O", 0.7603, 0.8307, 0.8891], ["Ti", 0.3989, 0.4443, 0.8444], ["O", 0.7981, 0.4809, 0.6693], ["Ti", 0.1898, 0.2823, 0.92], ["Ti", 0.9523, 0.801, 0.6235], ["O", 0.1285, 0.6457, 0.9714], ["Ti", 0.0585, 0.6659, 0.8508], ["O", 0.2877, 0.7094, 0.6636], ["O", 0.6185, 0.1262, 0.8576], ["O", 0.9416, 0.1478, 0.843], ["O", 0.62, 0.9446, 0.9433], ["O", 0.9317, 0.9519, 0.4864], ["O", 0.1079, 0.2788, 0.575], ["Ti", 0.0718, 0.8858, 0.7489], ["O", 0.4118, 0.6471, 0.7335], ["O", 0.0891, 0.7426, 0.7197], ["O", 0.5212, 0.3008, 0.8098], ["Al", 0.0093, 0.1084, 0.6906], ["O", 0.6855, 0.4557, 0.7548], ["Al", 0.4959, 0.4113, 0.6854], ["O", 0.2309, 0.3814, 0.7277], ["O", 0.183, 0.5809, 0.6163], ["O", 0.4304, 0.7666, 0.9054], ["O", 0.3449, 0.1566, 0.8435], ["O", 0.6701, 0.941, 0.7226], ["O", 0.8494, 0.901, 0.6453], ["O", 0.9183, 0.6527, 0.5079], ["O", 0.0804, 0.993, 0.7988], ["Ti", 0.447, 0.8941, 0.9335], ["Ti", 0.1314, 0.6823, 0.6678], ["Ti", 0.3393, 0.096, 0.5718], ["O", 0.0853, 0.5008, 0.5442], ["O", 0.0083, 0.6848, 0.7972], ["O", 0.108, 0.5206, 0.8539], ["O", 0.8308, 0.187, 0.5027], ["Ti", 0.8876, 0.0653, 0.5245], ["O", 0.9103, 0.4267, 0.4783], ["O", 0.2969, 0.9508, 0.9306], ["Ti", 0.3401, 0.4886, 0.748], ["O", 0.1167, 0.2759, 0.8659], ["Ti", 0.9404, 0.5117, 0.528], ["O", 0.9422, 0.6645, 0.8883], ["O", 0.2003, 0.7455, 0.8577], ["O", 0.3583, 0.5705, 0.8663], ["Ti", 0.4429, 0.638, 0.6777], ["O", 0.6756, 0.4812, 0.953], ["O", 0.621, 0.6385, 0.882], ["O", 0.591, 0.8723, 0.8436], ["O", 0.9513, 0.8324, 0.5694], ["O", 0.764, 0.7134, 0.8127], ["Ti", 0.1385, 0.2076, 0.5223], ["O", 0.3748, 0.8459, 0.4831], ["O", 0.8328, 0.3436, 0.9837], ["Ti", 0.5398, 0.1474, 0.6469], ["O", 0.0146, 0.4139, 0.6381], ["Al", 0.3032, 0.6698, 0.6081], ["O", 0.7848, 0.0432, 0.8876], ["O", 0.861, 0.4902, 0.5742], ["O", 0.0173, 0.1021, 0.5507], ["O", 0.106, 0.7965, 0.5029], ["O", 0.4583, 0.5097, 0.7941], ["O", 0.4649, 0.3742, 0.7357], ["O", 0.4365, 0.8634, 0.7537], ["Ti", 0.726, 0.5478, 0.7139], ["O", 0.0554, 0.4502, 0.7797], ["O", 0.5185, 0.3982, 0.8819], ["O", 0.776, 0.0073, 0.5581], ["O", 0.2111, 0.0809, 0.6], ["O", 0.7715, 0.0433, 0.7951], ["O", 0.9463, 0.8251, 0.954], ["O", 0.9039, 0.8647, 0.7529], ["Ti", 0.6503, 0.8942, 0.5368], ["Ti", 0.16, 0.9042, 0.8372], ["Ti", 0.7549, 0.9911, 0.6157], ["O", 0.2821, 0.3976, 0.8044], ["Ti", 0.6882, 0.314, 0.9571], ["O", 0.6345, 0.9052, 0.6012], ["O", 0.8801, 0.0934, 0.7175], ["O", 0.7554, 0.8128, 0.508], ["Ti", 0.8038, 0.9913, 0.7448], ["O", 0.9588, 0.6502, 0.6403], ["O", 0.4056, 0.7425, 0.8161], ["Ti", 0.2405, 0.4866, 0.5047], ["O", 0.2324, 0.6022, 0.7677], ["O", 0.2875, 0.1748, 0.5251], ["Ti", 0.4073, 0.3989, 0.9305], ["O", 0.3707, 0.4961, 0.6833], ["O", 0.4971, 0.046, 0.7922], ["O", 0.2702, 0.3851, 0.9599], ["O", 0.5801, 0.9732, 0.4988], ["O", 0.1356, 0.5634, 0.4653], ["Al", 0.346, 0.7156, 0.8655], ["O", 0.7244, 0.6964, 0.7304], ["O", 0.3305, 0.9309, 0.8431], ["O", 0.103, 0.5384, 0.6973], ["O", 0.0653, 0.2598, 0.9528], ["O", 0.1129, 0.2397, 0.7904], ["O", 0.2871, 0.4375, 0.5579], ["Ti", 0.4605, 0.9091, 0.8119], ["O", 0.5792, 0.54, 0.6856], ["Ti", 0.1367, 0.3911, 0.8241], ["O", 0.7111, 0.2726, 0.9085], ["O", 0.0869, 0.9905, 0.7124], ["O", 0.5385, 0.7835, 0.5497], ["O", 0.0204, 0.8521, 0.8618], ["O", 0.8974, 0.5827, 0.7405], ["Ti", 0.6447, 0.9803, 0.8885], ["O", 0.2245, 0.3571, 0.6401], ["Ti", 0.5756, 0.7484, 0.6099], ["O", 0.4148, 0.8675, 0.9895], ["Ti", 0.0535, 0.5796, 0.752], ["Al", 0.1933, 0.244, 0.7455], ["O", 0.1651, 0.0377, 0.8682], ["O", 0.5408, 0.2911, 0.6622], ["O", 0.7451, 0.2839, 0.8301], ["Al", 0.3199, 0.0558, 0.8858], ["O", 0.3239, 0.6083, 0.5003], ["O", 0.6971, 0.6807, 0.6118], ["Ti", 0.5273, 0.9069, 0.7079], ["Ti", 0.9656, 0.8019, 0.5157], ["Al", 0.5578, 0.4107, 0.7746], ["O", 0.4727, 0.013, 0.8963], ["O", 0.5996, 0.7016, 0.9728], ["Ti", 0.7897, 0.1314, 0.8398], ["O", 0.278, 0.1644, 0.9243], ["O", 0.3934, 0.9681, 0.5543], ["O", 0.4849, 0.033, 0.6815], ["O", 0.3445, 0.4, 0.4659], ["Ti", 0.5809, 0.5993, 0.9329], ["Ti", 0.3245, 0.7352, 0.7695], ["O", 0.1123, 0.1222, 0.4717], ["O", 0.4505, 0.6387, 0.6181], ["Ti", 0.8416, 0.7149, 0.7669]]}, "definitions": "The barrier for holes is the channel's valence edge less the insulator's, and that for electrons is the insulator's conduction edge less the channel's. By our own rule, the glass's valence edge passes over one filled level for every 20 anions, which in oxides usually puts it 0.2 to 0.7 eV under the highest, and with nitrogen can put it further. Its conduction edge passes over up to as many empty levels that are spread over fewer than ten atoms.", "run_times": ["r²SCAN and HSE06 on the channel's crystal in our DFT code (8 atoms): 279 s on 16 vCPUs (AMD EPYC).", "melt, quench and vibrations of the glass with PET-MAD, 6 runs (116 atoms): 2,775 to 2,867 s each on 4 vCPUs (AMD EPYC).", "r²SCAN relaxation of the glass in our DFT code, 6 runs (116 atoms): 217 to 786 s each on 16 vCPUs (AMD EPYC, Intel Xeon).", "levels of the glass in our DFT code, once with HSE06 and twice with dielectric-dependent PBE0, 6 runs (116 atoms): 371 to 501 s each on 16 vCPUs (AMD EPYC, Intel Xeon).", "melt and quench of the insulator on the channel with PET-MAD, 10 runs (245 atoms): 866 to 1,718 s each on 16 vCPUs (AMD EPYC, Intel Xeon).", "r²SCAN relaxation of the stack in our DFT code, 10 runs (245 atoms): 226 to 738 s each on 16 vCPUs (AMD EPYC, Intel Xeon)."]}